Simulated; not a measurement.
{"property": "XPS core-level shifts at a defect", "host": "wurtzite AlN", "formula": "AlN", "space_group": "P6_3mc", "defect": "B on a site of Al next to Li on a site of Al", "symbol": "B_Al–Li_Al(-2)", "charge": -2, "series": ["Core-level shifts of B in wurtzite AlN", "Core-level shifts of Li in wurtzite AlN", "Core-level shifts of the host's atoms around a guest on a site of Al next to Li on a site of Al in wurtzite AlN"], "method": "Every value is calculated by DFT, and not measured, in the plane-wave PAW program VASP 6.6.1. The cell has 160 sites, on a lattice from r²SCAN in our DFT code, with one mean-value k-point, a cutoff of 410 eV and the PAW files Al_GW, B_GW, Li_GW and N. The start is the lowest state of this charge in an earlier search of many sites, shapes and spins, in r²SCAN and HSE06. Its relaxation is in the meta-GGA r²SCAN, as a closed shell. That state's bonds, charges and core levels are used to choose at most three atoms, within 5.5 Å of the defect. On that structure, r²SCAN, the screened hybrid HSE06 and the GGA PBEsol give each one's binding energy as the difference of two total energies (ΔSCF), without and with a whole core hole. Its electron leaves the cell, the valence electrons relax, and the atoms and the other core electrons are held. The hole has no spin, and there is no spin–orbit coupling. Such an energy holds a constant of the PAW file, so only its shift is given, from a reference in the same supercell. Our own code aligns each cell with the perfect one by its far atoms' core levels, and takes out the potential of a charged defect's images, as Kumagai and Oba's point charges (Phys. Rev. B 89, 195205) in the crystal's calculated static permittivity. Bader charges are from critic2, with the smooth valence density summed in the whole density's basins, so they can differ from all-electron ones. The warm-ups start from neutral atoms' density, which in a charged cell draws a harmless warning from VASP's mixer (BRMIX).", "definitions": "A positive shift is to a higher binding energy. It's that between two peaks of one sample, with one Fermi level, in the limit of few defects. A defect that moves the Fermi level also moves all the peaks together, which isn't counted. A charged defect's own potential is counted, with no screening by free carriers or by a nearby defect of the other sign. The initial-state part is from the Kohn–Sham core level in the ground state, and the screening part is the rest, which is negative where the electrons screen the hole better than at the reference. The final state is the one that an SCF with a closed shell reached, and there are no satellites, widths or intensities. Few atoms lie beside a dilute defect, so a shift doesn't show that its peak could be seen. A small v is a vacancy.", "lab_check": "This method missed its lab check, whose mark was a mean miss of 25%. On 36 shifts of a host's atom with one or two known bonds changed, r²SCAN's mean miss was 0.63 eV, or 56% of the measured shifts' mean size (59% in HSE06 and 52% in PBEsol). Of the 34 that were measured at 0.3 eV or more, it gave 33 the right sign and 1 almost no shift, but it gave the smaller shift of Si–H in silicon the wrong sign. All are lines of O, C, Si, Ge or As, so no metal's line was checked, and none was measured at a lone defect in a bulk crystal. They are of the same bond at a surface, at an interface or in a film, where its strain, screening and charge differ. Our shift was too large in 13 of the 14 where our defect was charged (mostly O–H), and too small in 15 of the 22 where it was neutral. On 6 shifts between two forms of a guest, mostly in heavily doped or implanted samples, r²SCAN's mean miss was 2.55 eV (89%), with every sign right. Most of that miss is from two shifts in SiO₂ between forms of opposite charge, which it made about 2.5 times too large.", "known_error": "In our tests in r²SCAN, a cell about twice as large moved 35 shifts at 16 charged defects by a mean 0.02 eV (1.5% of their mean size) and at most 0.08, and 12 shifts at 6 neutral ones by a mean 0.04 eV (6%) and at most 0.15, at a deep defect in silicon. A cutoff of 600 eV with harder PAW files for the light elements moved 20 shifts by a mean 0.01 eV (0.7%). Like atoms' core levels in the perfect cells differ by up to 0.04 eV, and mostly by under 0.01, so a shift of under 0.1 eV means little. Searching 61 defects again, with three times the random moves, found a lower state at 7 of their 183 stable charges (4%).", "notes": ["In our test on one pair of gas molecules, the frozen core of this PAW file for B made the B 1s shift 7% larger than all-electron ΔSCF's in PySCF."], "lines": [{"line": "B 1s", "atom": "B1", "which": "the defect's own B", "neighbours_in_r²SCAN": "4 N at 1.54 to 1.74 Å", "Bader_charge_in_r²SCAN_e": 2.14, "against": "the line of B_Al(0) in the same crystal", "shift_eV": {"r²SCAN": -1.22, "HSE06": -1.22, "PBEsol": -1.2}, "agreement_between_methods": "The three methods agree on the sign. They span 0.02 eV, or 2% of their mean size.", "parts_in_r²SCAN_eV": {"initial_state": -1.25, "screening": 0.03}, "alignment_and_images_included_in_r²SCAN_eV": -0.88, "reference_sites_in_r²SCAN": [{"neighbours": "4 N at 1.66 to 1.68 Å", "Bader_charge_e": 2.13}]}, {"line": "Li 1s", "atom": "Li2", "which": "the defect's own Li", "neighbours_in_r²SCAN": "4 N at 2.01 to 2.12 Å", "Bader_charge_in_r²SCAN_e": 0.83, "against": "the line of Li_Al(-2) in the same crystal", "shift_eV": {"r²SCAN": 0.2, "HSE06": 0.2, "PBEsol": 0.18}, "agreement_between_methods": "The three methods agree on the sign. They span 0.02 eV, or 10% of their mean size.", "parts_in_r²SCAN_eV": {"initial_state": 0.19, "screening": 0.01}, "alignment_and_images_included_in_r²SCAN_eV": -0.04, "reference_sites_in_r²SCAN": [{"neighbours": "4 N at 2.02 to 2.06 Å", "Bader_charge_e": 0.83}]}, {"line": "N 1s", "atom": "N3", "which": "the N whose bonds the defect changes most, or one of several such, which is on or near a site of its own, 1.5 Å from the nearest part of the defect", "neighbours_in_r²SCAN": "1 B at 1.54 Å, 2 Al at 1.86 to 1.87 Å and 1 Li at 2.12 Å", "Bader_charge_in_r²SCAN_e": -2.31, "against": "the line of N in the perfect crystal", "shift_eV": {"r²SCAN": -1.66, "HSE06": -1.68, "PBEsol": -1.59}, "agreement_between_methods": "The three methods agree on the sign. They span 0.09 eV, or 5% of their mean size.", "parts_in_r²SCAN_eV": {"initial_state": -1.6, "screening": -0.06}, "alignment_and_images_included_in_r²SCAN_eV": -0.95, "reference_sites_in_r²SCAN": [{"neighbours": "4 Al at 1.89 to 1.90 Å", "Bader_charge_e": -2.4}]}], "structure_in_r²SCAN": {"shape": "One B lies on a 4-fold site of Al, with 4 N at 1.54 to 1.74 Å. One Li lies on a 4-fold site of Al, with 4 N at 2.01 to 2.12 Å. Those two atoms are 3.06 Å apart.", "largest_force_eV_per_Å": 0.02, "triplet_above_the_closed_shell_at_this_structure_and_k_point_eV": 5.0, "nearest_and_most_shifted_atoms": {"columns": "atom, x, y and z (Å from the defect's middle), Bader charge (e), and initial-state shift (eV; Al 2p, B 1s, Li 1s and N 1s) from its own site in the perfect crystal, or for one of the defect's own atoms from its reference", "rows": ["B1 1.530 -0.036 -0.004 +2.14 -1.25", "Li2 -1.530 0.037 0.004 +0.83 +0.19", "N3 0.326 -0.832 -0.551 -2.31 -1.60", "N4 1.557 0.011 1.692 -2.33 -0.68", "N5 2.985 -0.783 -0.534 -2.32 -0.63", "N6 1.554 1.616 -0.543 -2.32 -0.62", "N7 -1.577 1.936 -0.636 -2.35 -2.14", "N8 -1.570 0.020 2.050 -2.36 -1.98", "N9 -3.224 -0.938 -0.630 -2.35 -1.99", "Al10 0.034 -0.837 -2.402 +2.39 -1.00", "Al11 0.043 -2.594 -0.011 +2.39 -0.98", "Al12 -0.012 -0.852 2.391 +2.39 -1.12", "Al13 3.076 -0.866 2.414 +2.39 -0.67", "Al14 -0.020 2.620 -0.017 +2.39 -1.14", "Al15 3.058 -0.848 -2.452 +2.39 -0.66", "Al16 3.062 -2.627 -0.014 +2.39 -0.63", "Al17 -1.569 1.791 2.457 +2.40 -1.15", "Al18 -1.566 1.808 -2.454 +2.39 -1.17", "Al19 -3.098 2.698 -0.019 +2.40 -1.19"]}, "references": {"B_Al(0)": "One B lies on a 4-fold site of Al, with 4 N at 1.66 to 1.68 Å.", "Li_Al(-2)": "One Li lies on a 4-fold site of Al, with 4 N at 2.02 to 2.06 Å."}, "primitive_cell_Å": ["3.1071 0.0000 0.0000", "-1.5536 2.6908 0.0000", "0.0000 0.0000 4.9789"], "supercell_matrix": [[-4, 0, 0], [1, -2, 2], [2, 5, 0]], "nearest_image_Å": 12.4}, "run_times": ["r²SCAN relaxation in VASP, with core levels and a triplet's single point, 3 runs (160 atoms): 578 to 1,014 s each on 16 vCPUs (AMD EPYC).", "r²SCAN relaxation of the perfect cell in VASP, with core levels (160 atoms): 205 s on 16 vCPUs (AMD EPYC).", "r²SCAN single point in VASP, and its Bader charges in critic2, 4 runs (160 atoms): 245 to 515 s each on 16 vCPUs (AMD EPYC, Intel Xeon).", "r²SCAN single points without a core hole and with each, in VASP, from a semilocal warm-up, 4 runs (160 atoms): 313 to 728 s each on 16 vCPUs (AMD EPYC).", "HSE06 single point without a core hole, in VASP, from a semilocal warm-up, 4 runs (160 atoms): 433 to 700 s each on 16 vCPUs (AMD EPYC, Intel Xeon).", "HSE06 single point with a core hole, in VASP, from a semilocal warm-up, 6 runs (160 atoms): 400 to 682 s each on 16 vCPUs (AMD EPYC, Intel Xeon).", "PBEsol single points without a core hole and with each, in VASP, from a semilocal warm-up, 4 runs (160 atoms): 100 to 336 s each on 16 vCPUs (AMD EPYC, Intel Xeon).", "PBEsol single point without a core hole, in VASP, from a semilocal warm-up (160 atoms): 59 s on 16 vCPUs (Intel Xeon)."]}